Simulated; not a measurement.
{"film": "amorphous InGaZnO₄ of low density (4.75 g/cm³)", "defect": "one added F", "series": "Added F atoms in amorphous InGaZnO₄ of low density (4.75 g/cm³), from site to site", "method": "Plane-wave PAW DFT in our DFT code, at the one k-point (¼, ¼, ¼) and at the film's own fixed lattice. r²SCAN found the structures, with the middle of a smooth cutoff at 330 eV in the searches and then at 540 eV. HSE06, DD-PBE0 and HISS are single points at those structures, at 510 eV. DD-PBE0 has 1/ε∞ = 0.337 of exact exchange, by the film's calculated ε∞, and HISS is a double range-separated hybrid. An even number of electrons was relaxed without spin, and then tested for a lower magnetic state in r²SCAN, but not in the hybrids. \"HSE06, relaxed\" is no single point, but has each structure converged again in HSE06. At each charge DFT relaxed starting structures about the site. Where a first round of those gave a form of the wanted sort, with an even number of electrons, a learned potential proposed more. The lowest form of that sort was taken, which needn't be the lowest in the cell. Where hops were searched, it then settled, step by step, into any lower minimum that it reaches with its charge kept, either over less than 0.2 eV or, if that minimum is no hop away, by a way no higher than its lowest hop. The film wasn't annealed about it. Only the ion F⁻ was searched, between the film's atoms or in the place of an O that it pushes out. The first starts lay within about 3.5 Å of the chosen O, and were followed wherever they relaxed to. A formation energy has the Fermi level at the same method's conduction edge, counts F from ½F₂ at rest, and has Kumagai and Oba's correction for a charge's images. The edges are from a 2×2×2 mesh through Γ. Electrons that spread over more than a quarter of the atoms are the band's, and give no value. Atoms' charges and spins, lengths and harmonic wavenumbers are r²SCAN's, the last with all but the defect's own atoms held. A free energy adds the ideal gases, those atoms' modes and an O₂'s spin states, less the chosen O's three modes for each O of the film that those atoms include or replace, and no other change in the film's vibrations or edges. To see whether the glass itself had relaxed, each of r²SCAN's forms was undone and relaxed, which can miss a gain. A form one hop away wasn't, and may include one. It's the end of a hop that was recorded, and others may end lower. In, Ga and Zn count as bonded to O, F or N within 2.65, 2.35 and 2.5 Å, and to Cl within 0.35 more. Two anions are bonded within 2.1 Å, or 2.3 with Cl. A metal's count of O leaves out an added O₂. Its bond to O is broken or made if it passes that length by 0.15 Å on both sides. Coordinates are in Å from the middle of the defect's anions, or from the O that has most of a lone hole, as are a form's distances to the chosen site and to other forms. The film's change leaves out any atom that is added or taken out, with its bonds.", "film's_making": "The film is modelled by 8 cubic, periodic and stoichiometric cells of 168 atoms, with no surface and no hydrogen of their own. A learned potential cooled each from a melt, at 10 K/ps from 1,900 to 700 K, in a swollen box that it then released, which left it less dense, with wider voids. r²SCAN relaxed the cells to zero pressure, though a cube keeps a shear stress of about 1 GPa, and aged them: it put a vacancy (neutral, and +2) or a proton at each O, or a hydride beside each metal atom, relaxed, undid that and relaxed again, and kept any form that was over 0.04 eV lower with no O–O or metal–metal bond. A wider search can still find lower ones. A sputtered or ALD film isn't made so, and its structure may differ.", "known_errors": "At 30 sites of ten such defects in three compositions, r²SCAN's search was repeated with up to twice the starts and other random shakes. Of their 55 forms, 51 kept their energy within 0.05 eV. The other four differed by 0.3 to 0.5 eV (20 to 35% of r²SCAN's mean gap), two each way, so a search can miss a lower form. In cells four times as large, relaxed again in r²SCAN at the lower cutoff and with no new search, 55 formation energies moved by 0.13 eV, and 39 levels by 0.12 (root mean squares; both about 9% of that gap). Those of charged added O, of two holes and of two trapped electrons moved by up to 0.5. At the same structures, 16 r²SCAN levels differed in VASP by 0.04 eV, and 47 formation energies by 0.08 (root mean squares; 3 and 6% of that gap).", "lab_check": "No energy or level of this defect in an amorphous film was compared with a measurement, so those and their trends with composition are unchecked. In crystals, the enthalpies of making ZnF₂ and GaF₃ from their metals' oxides and F₂, with O₂ given off, were compared with measured ones, at 298 K and with r²SCAN's harmonic modes. HSE06's were 2.5% off (0.05 eV for each F; a root mean square), within our bar of 0.2 eV, r²SCAN's and DD-PBE0's 3%, and HISS's 6%. HSE06's gap of amorphous InGaZnO₄ is 21% under measured ones, and DD-PBE0's and HISS's are 8 to 9% over.", "cell": {"atoms": "In24 Ga24 Zn24 O96", "side_Å": 13.74, "film's_density_g/cm³": 4.75}, "site": "cell 7, site 148, an O that was chosen at random, apart from its cell's others", "cell's_gap_eV": {"r²SCAN": 1.6, "HSE06": 2.69, "DD-PBE0": 4.22, "HISS": 3.55, "HSE06, relaxed": 2.76}, "calculated_static_permittivity_in_the_correction": 8.0, "charges": [{"charge": "−1", "starting_structures": "54", "it_is": "a fluoride ion", "its_anions": [{"atom": "F", "its_metals_(and_how_many_O_each_has)": "In at 2.14 Å (4 O), In at 2.22 Å (4 O), Ga at 2.34 Å (4 O)", "Bader_charge_e": -0.81}], "from_the_chosen_site_Å": 3.12, "film's_change": {"furthest_move": "O by 2.52 Å", "move_over_0.5_Å": "5 O, 2 Zn and 1 In", "bonds_broken": "4 In–O, 2 Ga–O and 2 Zn–O", "bonds_made": "1 In–O and 2 Zn–O"}, "atoms_within_3.5_Å_xyz": "F 0.00 0.00 0.00; In 0.54 -2.07 0.09; In 1.21 1.16 1.46; Ga -0.13 1.71 -1.59; Ga -2.33 -0.58 -0.58; O 0.80 2.40 -0.16; O -1.67 0.62 -1.88; O -1.45 -2.22 -0.55; O -2.52 0.18 1.08; O 2.68 -0.12 0.85; O 1.27 -2.00 -1.86; O -0.16 0.68 2.96; O 0.78 -2.07 2.17; O 1.09 1.03 -2.85; Ga -1.85 -0.03 2.81", "its_own_atoms'_wavenumbers_cm⁻¹": [403, 315, 190], "formation_energy_eV": {"r²SCAN": -3.69, "HSE06": -3.84, "DD-PBE0": -4.57, "HISS": -4.54, "HSE06, relaxed": -3.87}, "of_which_the_images'_correction_in_r²SCAN_eV": 0.15, "to_add_for_a_free_energy_eV": {"against": "1 bar of F₂"}}], "note_on_the_runs": "A run of rough relaxations has up to four, with the time of all and the steps of the longest.", "run_times": ["rough r²SCAN relaxations of a search, in our DFT code, 17 runs (168 to 169 atoms): 201 to 3,052 s each on 4 vCPUs (AMD EPYC, Intel Xeon).", "relaxations with a learned potential, and not DFT (169 atoms): 5 s on one shared H100.", "r²SCAN relaxation and single point, in our DFT code (169 atoms): 477 s on 8 vCPUs (Intel Xeon).", "single points in HSE06, DD-PBE0, HISS, with the search for lower states, in our DFT code (169 atoms): 43 s on one H100.", "HSE06 relaxation and single point, in our DFT code (169 atoms): 26 s on one H100.", "r²SCAN force constants by finite differences, in our DFT code, 2 runs (168 to 169 atoms): 261 to 662 s each on 8 vCPUs (AMD EPYC, Intel Xeon).", "the molecule F₂ in each method, with its modes, in our DFT code (2 atoms): 210 s on 8 vCPUs (Intel Xeon).", "rough r²SCAN relaxations of a search, in our DFT code (168 atoms): 10 s on one H200.", "r²SCAN relaxation and single point, in our DFT code (168 atoms): 15 s on one H100.", "single points in HSE06, DD-PBE0, HISS, with the search for lower states, in our DFT code (168 atoms): 43 s on one H200.", "HSE06 relaxation and single point, in our DFT code (168 atoms): 26 s on one H200.", "single points in r²SCAN, HSE06, DD-PBE0, HISS, with the search for lower states, in our DFT code (168 atoms): 132 s on one H200.", "single points in HSE06, with the search for lower states, in our DFT code (168 atoms): 40 s on one H200."]}